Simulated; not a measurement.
{"material": "amorphous SiO₂/largely crystalline HfO₂ with an oxide layer of 75% Be and 25% Tb", "family": "dipole layers between amorphous silica and largely crystalline hafnia", "design": {"dopant": "Be", "codopant": "Tb", "share": 25}, "added_cations_1e14_per_cm2": {"Be": 5.44, "Tb": 1.81}, "method": "Learned potentials made this structure. NEP89 quenched the two films, and PET-MAD relaxed them, and then, with every mass set to 25 u, melted the middle of the stack at 5000 K, held it at 3200 K for 4.5 ps, cooled it to 1400 K in 9 ps and then to 100 K, and relaxed it. r²SCAN in our DFT code at 500 eV (PAW, Γ point, dipole correction) then relaxed it for up to 12 steps, towards 0.12 eV/Å. Atoms tagged 0 stayed where the potentials put them, and those tagged 2 moved as one body. The undoped stacks' and crystalline oxides' values were calculated beforehand in our DFT code, with the same PAW files. A threshold shift is the vacuum step of a blank, which is the same stack with a layer of HfO₂, less this stack's. The learned potential is poor for open 4f shells, so it melted Y in place of Tb, and only the DFT relaxation tells the two apart. There Tb is trivalent, with its 4f electrons held in the core, so their levels are left out of the gap.", "check_against_measurements": "This method missed its check: for six elements, differences between mean shifts were 0.32 V off, where 0.25 was allowed and predicting no change gives 0.44. That supports a large change's direction, and not its size. The other quantities are unchecked. No measured shift was compared for Be. No measured shift was compared for Tb.", "limits": "There is no silicon channel, gate metal or fixed charge, and the layer was put at the interface by hand. The potentials have no explicit long-range electrostatics. PET-MAD's energies favour large dipoles more than r²SCAN's do, so it probably exaggerates differences between layers. The slab's free faces can set its gap. The melt's height is fixed by an assumed volume for each oxide, which the added thickness mostly repeats.", "note": "This is one small glass. Its step scatters from glass to glass by 0.6 to 1.2 V, depending on the layer, so only the mean of many is a prediction. A state's shares are as our DFT code divides it among the atoms, and another division would give other shares.", "caution": "Some of these results are doubtful; see the notes after them.", "zero_of_the_shifts": "The blank only adds HfO₂ to HfO₂, which should shift nothing, yet its vacuum step lies 0.26 ± 0.05 V from that of the stack with no layer, for an unknown cause. So the zero of these shifts is unsure by about that much, and those from the blank were mostly more negative than the measured ones. This layer's mean shift is negative from the blank and positive from the stack with no layer, so the calculation doesn't show which way it moves a threshold.", "threshold_shift_of_all_cells_V": {"mean": -0.131, "standard_error": 0.073, "cells": 128, "mean_from_the_stack_with_no_layer": 0.133}, "r2SCAN": {"vacuum_step_hafnia_less_silica_eV": -1.012, "slab_gap_eV": 4.359, "highest_filled_state_shares": {"O": 0.95, "Si": 0.0, "Hf": 0.03, "Tb": 0.0, "Be": 0.01}, "lowest_empty_state_shares": {"O": 0.39, "Si": 0.0, "Hf": 0.61, "Tb": 0.0, "Be": 0.0}, "threshold_shift_V": -0.513, "largest_force_left_eV_per_angstrom": 0.088, "dopants": {"Be": {"effective_coordination_number": 3.42, "oxygen_bond_angstrom": 1.608, "share_of_its_oxygens_on_Si": 0.42, "share_of_its_oxygens_on_Hf": 0.58}, "Tb": {"effective_coordination_number": 5.85, "oxygen_bond_angstrom": 2.353, "share_of_its_oxygens_on_Si": 0.18, "share_of_its_oxygens_on_Hf": 0.82}}, "Si_O_Si_bridges": 45, "oxygens_on_one_Si": 7, "O_O_bonds": 0}, "structure_from_the_learned_potentials": {"cell_angstrom": [10.5, 10.5, 28.0], "elements": "O Si Si O O O Si O O O O Si O Si Si O Si Si O O O Si Si O O O O O O O O O Si O O O Si Si O O O Si O O O O Si O Si O Si O O O O Si O O Si Si O O Si Si O O Si O Si O O O Hf O O Hf O O Hf O O O Hf Hf Hf O O Hf O O Hf O O Hf O O O Hf O O O O O O Hf Hf O O O O O O O O O O O Hf Hf O O O O O O Hf Hf O O Hf O O Hf Hf Hf O O O O Hf O Hf Hf Hf Tb Be Be O O O O O O Tb O Be O Be Be O Be", "tags": "11011110011110101111101110110111100101000000001100000110011111001001000012212211222112212211122211111112211121121222122111212212221122222111122111111111111111111", "positions_angstrom": [[1.43, 2.493, 9.655], [1.521, 7.843, 9.373], [0.545, 3.571, 8.912], [0.431, 2.567, 12.12], [10.376, 4.502, 10.097], [8.179, 2.156, 11.728], [4.018, 1.927, 11.483], [4.433, 6.752, 5.325], [5.133, 9.379, 5.821], [8.933, 9.241, 10.895], [4.854, 5.458, 9.548], [9.983, 6.019, 10.425], [9.268, 8.77, 13.605], [8.955, 9.348, 6.962], [4.67, 9.736, 12.097], [5.259, 4.156, 5.381], [4.858, 4.453, 12.963], [6.081, 7.231, 12.943], [4.608, 4.153, 14.535], [4.991, 1.77, 10.166], [8.834, 4.315, 12.341], [8.358, 6.497, 8.215], [1.61, 9.043, 12.262], [6.294, 3.857, 12.54], [4.853, 0.857, 12.544], [4.256, 7.725, 7.762], [8.509, 6.483, 9.834], [3.884, 3.432, 12.082], [6.817, 6.023, 8.139], [5.522, 8.801, 13.107], [9.777, 6.805, 11.803], [3.181, 9.334, 12.458], [5.778, 0.435, 9.566], [9.848, 2.943, 7.938], [9.446, 10.3, 8.176], [0.578, 10.316, 12.382], [4.066, 5.213, 5.759], [0.992, 1.558, 10.977], [5.896, 3.523, 7.791], [5.955, 1.586, 5.866], [10.474, 4.151, 5.648], [6.244, 3.152, 6.245], [1.408, 8.662, 7.999], [2.59, 8.597, 5.758], [10.284, 9.016, 6.036], [8.441, 7.936, 7.536], [7.517, 3.662, 11.537], [10.15, 0.912, 10.29], [6.064, 0.06, 6.479], [7.864, 3.404, 6.059], [1.165, 8.214, 6.466], [2.559, 4.74, 5.312], [1.379, 4.453, 7.815], [7.402, 0.486, 9.68], [2.577, 1.217, 11.332], [1.242, 4.994, 6.263], [0.971, 6.608, 6.294], [2.698, 6.751, 9.525], [9.436, 2.78, 12.65], [8.966, 10.472, 9.753], [5.166, 9.733, 10.543], [7.098, 4.101, 10.04], [9.262, 3.897, 6.723], [3.867, 6.323, 8.552], [1.522, 8.766, 10.649], [5.434, 0.229, 7.979], [4.122, 8.143, 6.164], [0.254, 6.882, 9.311], [6.134, 4.733, 8.853], [9.126, 5.378, 7.365], [7.634, 10.082, 6.322], [3.843, 5.244, 7.358], [3.232, 2.879, 15.706], [5.57, 7.692, 20.872], [5.569, 10.415, 20.678], [2.033, 0.302, 18.436], [9.07, 7.691, 20.87], [7.322, 5.205, 22.633], [8.013, 1.946, 15.519], [7.215, 1.276, 19.136], [9.072, 10.415, 20.679], [0.319, 2.765, 22.683], [9.07, 3.912, 22.26], [8.912, 4.107, 18.595], [5.532, 2.286, 18.381], [3.819, 5.206, 22.633], [9.068, 2.441, 20.87], [0.687, 5.361, 15.839], [3.819, 8.014, 22.685], [7.319, 2.764, 22.689], [8.835, 0.35, 18.401], [0.227, 0.926, 19.075], [7.367, 3.852, 15.211], [9.071, 9.162, 22.262], [0.32, 8.014, 22.685], [0.321, 10.456, 22.636], [9.782, 6.344, 14.601], [2.166, 3.925, 18.855], [3.78, 6.527, 19.019], [5.674, 0.243, 17.255], [6.86, 3.858, 18.676], [8.278, 7.642, 16.592], [2.061, 5.206, 17.403], [0.319, 5.206, 22.633], [2.07, 3.912, 22.26], [7.92, 5.877, 15.558], [0.951, 9.445, 17.423], [7.619, 9.23, 18.634], [7.32, 10.454, 22.636], [3.972, 1.075, 19.111], [6.065, 5.462, 16.537], [9.072, 5.165, 20.676], [9.411, 5.028, 16.878], [2.071, 10.414, 20.678], [5.57, 5.166, 20.677], [5.57, 2.441, 20.873], [7.342, 6.453, 19.006], [5.57, 3.912, 22.26], [7.319, 6.577, 21.16], [4.905, 6.072, 12.745], [1.692, 3.942, 14.973], [0.241, 3.628, 19.065], [2.07, 2.44, 20.871], [9.37, 2.203, 14.149], [3.82, 2.765, 22.686], [3.82, 1.325, 21.161], [5.556, 5.582, 18.474], [7.32, 8.014, 22.687], [2.069, 5.166, 20.677], [2.07, 9.162, 22.261], [2.303, 2.204, 17.453], [1.338, 7.225, 16.156], [0.319, 6.576, 21.159], [5.571, 9.162, 22.262], [0.318, 1.326, 21.16], [2.07, 7.692, 20.869], [3.82, 10.456, 22.637], [8.66, 10.44, 16.316], [8.757, 2.32, 17.406], [2.036, 7.424, 18.083], [5.801, 7.955, 17.552], [7.319, 1.326, 21.162], [3.819, 6.577, 21.159], [5.316, 9.528, 18.709], [6.74, 9.26, 15.828], [5.826, 4.11, 15.697], [5.076, 1.074, 14.195], [6.776, 7.08, 14.404], [3.301, 9.12, 18.469], [5.202, 2.893, 16.526], [6.507, 0.818, 14.721], [0.524, 6.825, 19.071], [3.697, 1.308, 14.768], [10.18, 8.658, 15.669], [1.139, 7.888, 13.268], [8.393, 7.665, 11.174], [7.068, 7.242, 11.73], [10.129, 7.336, 13.272], [7.46, 7.762, 18.066], [4.228, 3.844, 18.797], [9.654, 9.6, 12.378]]}, "structure_after_r2SCAN": {"cell_angstrom": [10.5, 10.5, 28.0], "elements": "O Si Si O O O Si O O O O Si O Si Si O Si Si O O O Si Si O O O O O O O O O Si O O O Si Si O O O Si O O O O Si O Si O Si O O O O Si O O Si Si O O Si Si O O Si O Si O O O Hf O O Hf O O Hf O O O Hf Hf Hf O O Hf O O Hf O O Hf O O O Hf O O O O O O Hf Hf O O O O O O O O O O O Hf Hf O O O O O O Hf Hf O O Hf O O Hf Hf Hf O O O O Hf O Hf Hf Hf Tb Be Be O O O O O O Tb O Be O Be Be O Be", "tags": "11011110011110101111101110110111100101000000001100000110011111001001000012212211222112212211122211111112211121121222122111212212221122222111122111111111111111111", "positions_angstrom": [[1.403, 2.461, 9.639], [1.573, 7.884, 9.383], [0.545, 3.571, 8.912], [0.419, 2.659, 12.097], [10.441, 4.585, 10.066], [8.096, 2.314, 11.897], [4.02, 2.153, 11.404], [4.433, 6.752, 5.325], [5.133, 9.379, 5.821], [8.966, 9.351, 10.805], [4.858, 5.463, 9.55], [9.963, 6.064, 10.491], [9.322, 9.093, 13.492], [8.955, 9.348, 6.962], [4.705, 10.007, 12.121], [5.259, 4.156, 5.381], [4.849, 4.766, 12.834], [6.073, 7.49, 12.815], [4.588, 4.472, 14.403], [4.968, 1.926, 10.074], [8.912, 4.488, 12.18], [8.358, 6.497, 8.215], [1.723, 9.232, 12.153], [6.341, 4.274, 12.486], [4.897, 1.136, 12.492], [4.256, 7.725, 7.762], [8.506, 6.474, 9.831], [3.95, 3.686, 11.944], [6.817, 6.023, 8.139], [5.587, 9.082, 13.126], [9.694, 6.958, 11.813], [3.234, 9.589, 12.552], [5.752, 0.566, 9.54], [9.848, 2.943, 7.938], [9.446, 10.3, 8.176], [0.666, 10.527, 12.096], [4.066, 5.213, 5.759], [0.956, 1.56, 11.014], [5.896, 3.523, 7.791], [5.955, 1.586, 5.866], [10.474, 4.151, 5.648], [6.244, 3.152, 6.245], [1.408, 8.662, 7.999], [2.59, 8.597, 5.758], [10.284, 9.016, 6.036], [8.441, 7.936, 7.536], [7.524, 3.82, 11.528], [9.994, 1.126, 10.284], [6.064, 0.06, 6.479], [7.864, 3.404, 6.059], [1.165, 8.214, 6.466], [2.559, 4.74, 5.312], [1.379, 4.453, 7.815], [7.372, 0.629, 9.651], [2.608, 1.409, 11.357], [1.242, 4.994, 6.263], [0.971, 6.608, 6.294], [2.67, 6.708, 9.499], [9.458, 2.966, 12.64], [8.924, 10.603, 9.7], [5.141, 9.915, 10.561], [7.123, 4.088, 9.995], [9.262, 3.897, 6.723], [3.867, 6.323, 8.552], [1.812, 8.911, 10.563], [5.434, 0.229, 7.979], [4.122, 8.143, 6.164], [0.242, 7.037, 9.469], [6.134, 4.733, 8.853], [9.126, 5.378, 7.365], [7.634, 10.082, 6.322], [3.843, 5.244, 7.358], [3.209, 3.217, 15.577], [5.548, 8.046, 20.724], [5.547, 10.77, 20.531], [2.023, 0.639, 18.296], [9.047, 8.046, 20.723], [7.299, 5.56, 22.486], [7.998, 2.258, 15.459], [7.181, 1.593, 18.996], [9.05, 10.769, 20.532], [0.297, 3.119, 22.536], [9.047, 4.267, 22.113], [8.912, 4.441, 18.503], [5.518, 2.63, 18.254], [3.796, 5.561, 22.486], [9.046, 2.796, 20.723], [0.697, 5.683, 15.724], [3.797, 8.369, 22.538], [7.297, 3.118, 22.541], [8.817, 0.668, 18.29], [0.214, 1.251, 18.927], [7.344, 4.151, 15.128], [9.049, 9.516, 22.114], [0.298, 8.368, 22.537], [0.298, 10.811, 22.488], [9.767, 6.67, 14.527], [2.152, 4.27, 18.727], [3.758, 6.87, 18.872], [5.673, 0.581, 17.102], [6.852, 4.192, 18.539], [8.222, 7.962, 16.472], [2.061, 5.521, 17.257], [0.296, 5.561, 22.486], [2.048, 4.266, 22.112], [7.916, 6.155, 15.484], [0.948, 9.759, 17.311], [7.583, 9.552, 18.524], [7.297, 10.809, 22.488], [3.962, 1.418, 18.965], [6.029, 5.786, 16.404], [9.049, 5.52, 20.528], [9.424, 5.332, 16.774], [2.048, 10.769, 20.531], [5.548, 5.52, 20.53], [5.548, 2.795, 20.725], [7.304, 6.805, 18.862], [5.548, 4.267, 22.113], [7.297, 6.931, 21.012], [4.84, 6.393, 12.612], [1.681, 4.282, 14.819], [0.233, 3.94, 18.963], [2.048, 2.795, 20.723], [9.446, 2.57, 14.196], [3.798, 3.119, 22.539], [3.797, 1.68, 21.014], [5.526, 5.914, 18.338], [7.298, 8.368, 22.54], [2.047, 5.52, 20.53], [2.048, 9.516, 22.114], [2.281, 2.55, 17.326], [1.338, 7.553, 16.027], [0.297, 6.93, 21.012], [5.548, 9.517, 22.114], [0.296, 1.68, 21.013], [2.047, 8.047, 20.721], [3.797, 10.81, 22.489], [8.622, 10.746, 16.209], [8.743, 2.635, 17.328], [2.029, 7.778, 17.946], [5.77, 8.314, 17.38], [7.297, 1.681, 21.014], [3.797, 6.931, 21.012], [5.321, 9.88, 18.565], [6.683, 9.572, 15.648], [5.8, 4.434, 15.573], [5.069, 1.424, 14.119], [6.831, 7.254, 14.217], [3.299, 9.469, 18.335], [5.163, 3.239, 16.407], [6.497, 1.173, 14.618], [0.51, 7.149, 18.916], [3.671, 1.633, 14.663], [10.125, 8.955, 15.607], [1.137, 8.124, 13.124], [8.395, 7.811, 11.109], [6.986, 7.551, 11.546], [10.117, 7.606, 13.201], [7.402, 8.108, 17.92], [4.209, 4.181, 18.673], [9.687, 9.799, 12.205]]}, "notes_on_the_results": {"known_limit": "Where our DFT code holds a lanthanide's 4f shell in the core, it uses pslibrary's PAW files with an added f projector. That projector was set by agreement with VASP, so a repeat in VASP isn't wholly independent. "}, "run_times": ["melt and quench of 2 cells with the learned potential PET-MAD, 64 runs (161 atoms): 2,638 to 6,477 s each on 4 vCPUs (AMD EPYC, Intel Xeon).", "r²SCAN relaxation in our DFT code, 128 runs (161 atoms): 132 to 972 s each on 16 vCPUs (AMD EPYC, Intel Xeon).", "HSE06 single point in our DFT code, 4 runs (161 atoms): 801 to 875 s each on 16 vCPUs (AMD EPYC, Intel Xeon)."]}